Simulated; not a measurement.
{"material": "amorphous Lu₂Ti₂O₇ on GaN", "family": "amorphous insulators on GaN and silicon carbide", "design": {"channel": "GaN", "host": "Lu", "guest": "Ti", "share": 0.5, "nitrogen": 0}, "what": "one cell of amorphous Lu₂Ti₂O₇", "formula": "Lu18Ti18O63", "method": "Quenched from the melt with the learned potential PET-MAD, which also gave the vibrations, and relaxed with its cell in r²SCAN (our DFT code). The gap with vibrations is from one snapshot, so its difference from the gap at rest is noisy. A gap is at Γ. It passes over one filled level for every 20 anions, and up to as many empty ones that are spread over fewer than ten atoms. The optical permittivity is from r²SCAN in VASP.", "check_against_measurements": {"summary": "Barriers for holes were compared with 18 photoemission values from three groups, mostly of simple oxides on GaN. A change of insulator within one group's values was 0.63 eV off, against 1.03 eV for predicting no change, but among the metal oxides alone it was hardly better than predicting no change. Barriers for electrons failed the same check (1.6 eV off, no better than no change), and oxynitrides, the interface's own dipole and the other properties are unchecked.", "properties": {"barrier for holes": {"bar": "missed, with an error in a change of 0.63 eV, where 0.5 was allowed and predicting no change gives 1.03", "least_change_taken_as_resolved": "0.65 eV"}}, "failed": {"barrier for electrons": "an error in a change of 1.63 eV, against a bar of 0.50 and 1.60 for predicting no change"}}, "known_limit": "Against 12 measured cases on GaN and SiC, ten of this method's conduction edges were within about 0.8 eV, as often high as low. MgO's was about 3 eV too low, and that of an oxide of Al and Ti 1.5 eV too high. So a change in the barrier for electrons between insulators was no better than predicting none.", "caveats": ["By our own rule, a cell is partly crystallised if its cations' strongest Bragg peak is over half a perfect crystal's. Glassy ones have 0.15 to 0.4 of it, and some lie between.", "The hybrid's gaps of these glasses can miss those of real films by about 2 eV either way. Silica's is 9.9 eV against a measured 8.9 (Afanas'ev and Stesmans, 2000), and MgO's barriers on GaN are 2.3 eV for holes and 0.1 for electrons, against a measured 1.2 and 2.8 (Supardan and colleagues, 2019)."], "quench_ps": 14.7, "partly_crystallised": false, "density_g_cm3": 6.6, "optical_permittivity_zz": 4.201, "gap_ev": {"r2scan": 3.657, "hse06": 4.814, "dielectric_dependent_pbe0": 5.465, "dielectric_dependent_pbe0_with_vibrations": 5.07}, "cations": {"Lu": {"anions_around": 7.389, "median_bond_angstrom": 2.268}, "Ti": {"anions_around": 5.556, "median_bond_angstrom": 1.926}}, "largest_force_left_ev_angstrom": 0.046, "structure_from_learned_potential": {"lattice_angstrom": [[10.874, 0.0, 0.0], [0.0, 10.874, 0.0], [0.0, 0.0, 10.874]], "sites_fractional": [["Lu", 0.2113, 0.1947, 0.6845], ["O", 0.4043, 0.5309, 0.2873], ["O", 0.8433, 0.7412, 0.7806], ["Ti", 0.7195, 0.4104, 0.151], ["Lu", 0.0912, 0.06, 0.0207], ["Ti", 0.5848, 0.9772, 0.0168], ["Ti", 0.2325, 0.562, 0.2389], ["Lu", 0.3042, 0.8944, 0.8371], ["O", 0.7824, 0.0941, 0.347], ["O", 0.9588, 0.4765, 0.0834], ["O", 0.093, 0.355, 0.6571], ["Ti", 0.7079, 0.6779, 0.3439], ["O", 0.8706, 0.5052, 0.7804], ["O", 0.2022, 0.8784, 0.0158], ["O", 0.2295, 0.3757, 0.2961], ["Ti", 0.6478, 0.1573, 0.658], ["Ti", 0.8307, 0.9344, 0.3465], ["O", 0.7613, 0.4832, 0.5104], ["Lu", 0.4324, 0.3457, 0.2165], ["Ti", 0.9122, 0.5204, 0.4338], ["O", 0.387, 0.5149, 0.9034], ["O", 0.2133, 0.0742, 0.8496], ["O", 0.6108, 0.4628, 0.7245], ["O", 0.2225, 0.4888, 0.0881], ["Ti", 0.3102, 0.8916, 0.5251], ["Lu", 0.0654, 0.3305, 0.1838], ["O", 0.1218, 0.4878, 0.8636], ["O", 0.3299, 0.6977, 0.1533], ["Ti", 0.8773, 0.8039, 0.9389], ["Lu", 0.5632, 0.389, 0.9104], ["Lu", 0.1672, 0.4313, 0.4829], ["O", 0.6242, 0.3189, 0.259], ["O", 0.018, 0.5927, 0.5434], ["O", 0.6383, 0.6073, 0.9091], ["Lu", 0.4277, 0.65, 0.7619], ["Lu", 0.3168, 0.8987, 0.1752], ["O", 0.9548, 0.3514, 0.4603], ["Lu", 0.5165, 0.6717, 0.0677], ["O", 0.423, 0.2894, 0.0286], ["O", 0.1001, 0.6908, 0.1962], ["Lu", 0.0826, 0.7565, 0.4073], ["O", 0.7147, 0.0101, 0.7005], ["O", 0.2301, 0.7073, 0.7917], ["O", 0.6165, 0.6945, 0.6693], ["O", 0.2223, 0.9054, 0.3501], ["Ti", 0.7277, 0.61, 0.7748], ["Ti", 0.4139, 0.6295, 0.4267], ["O", 0.4297, 0.77, 0.9199], ["O", 0.3213, 0.2868, 0.8209], ["O", 0.6314, 0.215, 0.8106], ["O", 0.1728, 0.8273, 0.5749], ["O", 0.7478, 0.3629, 0.9907], ["Ti", 0.9405, 0.6163, 0.1762], ["O", 0.9214, 0.1749, 0.0238], ["O", 0.4183, 0.5442, 0.5752], ["Ti", 0.4205, 0.188, 0.4829], ["Lu", 0.8004, 0.0876, 0.8799], ["O", 0.8467, 0.715, 0.0859], ["O", 0.8534, 0.2914, 0.2228], ["O", 0.6939, 0.1022, 0.069], ["O", 0.6363, 0.7188, 0.2147], ["O", 0.1487, 0.2737, 0.001], ["O", 0.5079, 0.895, 0.1325], ["O", 0.8932, 0.6992, 0.3518], ["O", 0.5684, 0.4767, 0.1012], ["O", 0.5639, 0.3096, 0.5179], ["Ti", 0.9544, 0.258, 0.6228], ["O", 0.785, 0.2224, 0.5841], ["Lu", 0.9375, 0.3747, 0.9112], ["Lu", 0.0319, 0.6319, 0.7509], ["O", 0.9215, 0.2197, 0.7851], ["Lu", 0.7555, 0.284, 0.4011], ["O", 0.2347, 0.6175, 0.4149], ["Lu", 0.2021, 0.6804, 0.9908], ["O", 0.0498, 0.1328, 0.2253], ["O", 0.0203, 0.7132, 0.9297], ["O", 0.5848, 0.5926, 0.4258], ["Ti", 0.5889, 0.4725, 0.5622], ["O", 0.8714, 0.9538, 0.1861], ["O", 0.7926, 0.5256, 0.2667], ["Ti", 0.3397, 0.1563, 0.9589], ["O", 0.4311, 0.7967, 0.4374], ["O", 0.7044, 0.8959, 0.939], ["O", 0.0414, 0.5036, 0.3112], ["O", 0.2869, 0.0644, 0.5336], ["O", 0.4123, 0.1777, 0.3264], ["O", 0.4098, 0.8614, 0.6673], ["O", 0.2829, 0.0873, 0.0987], ["Lu", 0.114, 0.0652, 0.3962], ["O", 0.3052, 0.2986, 0.5393], ["O", 0.0476, 0.133, 0.5727], ["Lu", 0.6038, 0.8771, 0.597], ["O", 0.9774, 0.9289, 0.4222], ["O", 0.4537, 0.0364, 0.9158], ["Ti", 0.2495, 0.4046, 0.9273], ["O", 0.53, 0.0725, 0.5606], ["O", 0.9463, 0.9551, 0.9202], ["Ti", 0.8395, 0.1255, 0.1651], ["O", 0.7095, 0.8382, 0.429]]}, "structure_after_r2scan": {"lattice_angstrom": [[10.492, -0.153, 0.166], [-0.153, 10.883, -0.259], [0.166, -0.259, 11.07]], "sites_fractional": [["Lu", 0.1962, 0.2045, 0.702], ["O", 0.3415, 0.4907, 0.339], ["O", 0.86, 0.7112, 0.7638], ["Ti", 0.7059, 0.4084, 0.1541], ["Lu", 0.0893, 0.049, 0.024], ["Ti", 0.5732, 0.9451, 0.9914], ["Ti", 0.2206, 0.5847, 0.2434], ["Lu", 0.3028, 0.8902, 0.8346], ["O", 0.7602, 0.1011, 0.3367], ["O", 0.9556, 0.4713, 0.0863], ["O", 0.0954, 0.4152, 0.6509], ["Ti", 0.702, 0.6783, 0.3452], ["O", 0.8682, 0.4641, 0.7625], ["O", 0.2088, 0.868, 0.0183], ["O", 0.1929, 0.2841, 0.3151], ["Ti", 0.6696, 0.1501, 0.6614], ["Ti", 0.8226, 0.9486, 0.3429], ["O", 0.7546, 0.52, 0.5235], ["Lu", 0.3993, 0.3248, 0.2281], ["Ti", 0.9157, 0.5406, 0.434], ["O", 0.3873, 0.5293, 0.9301], ["O", 0.2138, 0.0706, 0.8539], ["O", 0.5753, 0.4606, 0.7186], ["O", 0.2358, 0.4579, 0.1238], ["Ti", 0.3141, 0.911, 0.5369], ["Lu", 0.0556, 0.3244, 0.1847], ["O", 0.128, 0.4723, 0.8878], ["O", 0.3397, 0.6916, 0.1554], ["Ti", 0.8804, 0.7807, 0.9258], ["Lu", 0.5648, 0.3851, 0.9081], ["Lu", 0.1801, 0.4103, 0.4668], ["O", 0.605, 0.316, 0.2536], ["O", 0.0142, 0.6233, 0.5413], ["O", 0.6512, 0.596, 0.8942], ["Lu", 0.4421, 0.6369, 0.7724], ["Lu", 0.3181, 0.898, 0.1803], ["O", 0.9424, 0.3762, 0.4535], ["Lu", 0.5286, 0.6708, 0.0606], ["O", 0.4249, 0.2906, 0.0329], ["O", 0.0962, 0.6882, 0.1717], ["Lu", 0.0708, 0.7936, 0.4353], ["O", 0.7376, 0.0044, 0.6909], ["O", 0.2434, 0.6947, 0.7934], ["O", 0.62, 0.6857, 0.6625], ["O", 0.2306, 0.9256, 0.3624], ["Ti", 0.7372, 0.5883, 0.7526], ["Ti", 0.3986, 0.6417, 0.4395], ["O", 0.4595, 0.7867, 0.9135], ["O", 0.331, 0.2878, 0.8317], ["O", 0.6507, 0.2136, 0.8113], ["O", 0.1702, 0.8509, 0.5963], ["O", 0.7412, 0.3582, 0.9948], ["Ti", 0.9314, 0.6175, 0.1702], ["O", 0.9169, 0.1675, 0.0081], ["O", 0.3975, 0.5664, 0.5812], ["Ti", 0.4261, 0.1954, 0.4997], ["Lu", 0.8077, 0.0596, 0.875], ["O", 0.8393, 0.7041, 0.0741], ["O", 0.8437, 0.2863, 0.2146], ["O", 0.6896, 0.077, 0.0481], ["O", 0.6371, 0.7191, 0.2186], ["O", 0.1544, 0.2594, 0.0101], ["O", 0.5126, 0.8894, 0.129], ["O", 0.8998, 0.703, 0.3439], ["O", 0.5653, 0.486, 0.1061], ["O", 0.564, 0.3295, 0.4974], ["Ti", 0.9559, 0.3032, 0.6252], ["O", 0.7905, 0.2405, 0.5799], ["Lu", 0.9336, 0.3606, 0.9175], ["Lu", 0.0529, 0.5986, 0.7403], ["O", 0.9759, 0.2209, 0.7679], ["Lu", 0.7487, 0.2896, 0.3948], ["O", 0.2319, 0.6783, 0.3961], ["Lu", 0.2048, 0.6676, 0.9891], ["O", 0.0264, 0.1203, 0.2077], ["O", 0.0227, 0.69, 0.9185], ["O", 0.5643, 0.5849, 0.4085], ["Ti", 0.5777, 0.488, 0.5563], ["O", 0.8512, 0.9475, 0.1821], ["O", 0.789, 0.5228, 0.2732], ["Ti", 0.3423, 0.1518, 0.9628], ["O", 0.4459, 0.8066, 0.4568], ["O", 0.7118, 0.8749, 0.9142], ["O", 0.0637, 0.5074, 0.3118], ["O", 0.2909, 0.0782, 0.5649], ["O", 0.4016, 0.166, 0.3469], ["O", 0.4154, 0.8813, 0.6723], ["O", 0.2895, 0.0837, 0.1047], ["Lu", 0.1325, 0.1022, 0.3753], ["O", 0.3146, 0.308, 0.5633], ["O", 0.0676, 0.2019, 0.5404], ["Lu", 0.6062, 0.869, 0.5981], ["O", 0.9738, 0.9645, 0.4153], ["O", 0.4573, 0.0355, 0.9074], ["Ti", 0.2583, 0.395, 0.9519], ["O", 0.5446, 0.0834, 0.5635], ["O", 0.9562, 0.9337, 0.9153], ["Ti", 0.8271, 0.1174, 0.1551], ["O", 0.7148, 0.8387, 0.4308]]}, "run_times": ["r²SCAN and HSE06 on the channel's crystal in our DFT code (4 atoms): 11 s on 16 vCPUs (Intel Xeon).", "melt, quench and vibrations of the glass with PET-MAD, 6 runs (99 atoms): 844 to 4,492 s each on 4 vCPUs (AMD EPYC, Intel Xeon).", "r²SCAN relaxation of the glass in our DFT code, 6 runs (99 atoms): 146 to 550 s each on 16 vCPUs (AMD EPYC, Intel Xeon).", "levels of the glass in our DFT code, once with HSE06 and twice with dielectric-dependent PBE0, 6 runs (99 atoms): 419 to 1,345 s each on 16 vCPUs (AMD EPYC, Intel Xeon).", "melt and quench of the insulator on the channel with PET-MAD, 10 runs (287 atoms): 708 to 1,619 s each on 16 vCPUs (AMD EPYC, Intel Xeon).", "r²SCAN relaxation of the stack in our DFT code, 10 runs (377 atoms): 442 to 750 s each on 16 vCPUs (AMD EPYC, Intel Xeon)."]}